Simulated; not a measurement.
{"material": "amorphous La₂Hf₂O₇", "defect": "holes trapped by the film itself, singly and as a closed-shell pair", "method": "These results are calculated by density functional theory, in the hybrid HSE06 unless a key names another functional. The film is modelled by 6 periodic cells, with no surface, which were chosen from 8 for a low energy and a wide gap. First the learned potential PET-MAD-S 1.6 quenched them from the melt at about 80 K/ps, with springs to keep hot anions from pairing. r²SCAN then aged each by keeping whichever of over 100 local disturbances lowered it, and r²SCAN+rVV10 relaxed it to zero stress. Plain r²SCAN then relaxed its atoms once more. Each site is one cell, with the deepest trap that was found in it at each charge. A pair can lie elsewhere than a single carrier, or switch several bonds, so U needn't be one trap's. Our plane-wave PAW DFT code relaxed each charge at fixed volume and spin, first in r²SCAN (500 eV) from distorted starts and from the neighbouring charges' structures, and then in HSE06 (450 eV) from the best of those, at Γ. Spin–orbit coupling and zero-point motion are left out. Charged cells have Kumagai and Oba's correction, and vertical levels that of Gake et al., both in our own code, with the film's dielectric constants from perturbation theory in r²SCAN, at Γ in one to three of its cells.", "known_error": "In our tests, mostly on vacancies, H and main-group guests in oxides and nitrides, a site's thermodynamic level in HSE06 moved by 0.05 eV in VASP at the same structures (root mean square), by 0.2 in a cell four times as large, and by 0.2 with 60% more starts, which moved a mean of six sites by 0.1. Most hardly moved, and a few by 1 eV or more. Those starts moved HSE06's vertical levels by 0.4 eV, and formation energies in both HSE06 and r²SCAN by 0.2, apart from two sites in Si₃N₄. Where we compared them, HSE06's gaps of such cells lay from about 1.5 eV under measured ones (SiO₂ and AlN) to about 1 over (Nb₂O₅), so whether a level near an edge is in a real film's gap isn't settled.", "check_against_measurements": "In HSE06, eleven vertical levels in amorphous oxides were 0.9 eV from measured absorption, photoemission and detrapping energies (root mean square), which misses our bar of 0.6, though an absorption also has the attraction that these leave out. The error in a change was 1.2 eV, against 2.1 for predicting none. HSE06's thermodynamic levels in two silicate glasses failed against redox potentials in melts: under 80% of pairs were in order, and changes were worse than predicting none. A melt compensates each charge and these cells don't, and the errors follow the defect's charge, by about 1 eV for each unit.", "definitions": "A level is the Fermi level at which two relaxed charges are equal in energy, whatever barrier lies between them. A vertical level keeps the atoms of its first charge, and has no attraction between electron and hole. Each method's edges are its own highest filled and lowest empty levels of the same cell with nothing added. They can be tail states, and they and the film's own traps can lie on the miscoordinated atoms that a fast quench leaves. U is the level at which a charge gains an electron less that at which it loses one. A carrier counts as spread if under about half of it lies in a sphere of 15 atoms' volume. So small a cell can't hold a shallow, hydrogen-like state. A state with no unpaired electron is spin-restricted. Each method has its own state of each charge, which is the lowest that it found, except that one with a spread carrier has to be 0.7 eV lower to count. Charges that weren't tried can be lower, as the film itself can trap further carriers. A bond is any contact within 0.45 Å of the covalent radii's sum that no third atom bridges at over 80°. An atom's spin or share is that in its Voronoi cell.", "charges_tried": ["+2", "+1", "0"], "site": "3 of 6", "the_host_cells_atoms_by_number_of_bonds_in_r2scan": {"Hf": {"5": 3, "6": 16, "7": 1}, "La": {"5": 1, "6": 3, "7": 7, "8": 8, "9": 1}, "O": {"3": 20, "4": 47, "5": 3}}, "structure_before_relaxing_made_from_the_r2scan_host": {"lattice_angstrom": [[11.878, 0.213, 0.035], [0.215, 11.761, 0.107], [0.031, 0.102, 11.601]], "positions_angstrom": {"Hf1": [8.32, 0.22, 1.72], "Hf2": [8.9, 5.42, 9.93], "Hf3": [9.6, 3.2, 1.26], "Hf4": [8.86, 8.99, 3.37], "Hf5": [3.09, 10.81, 6.84], "Hf6": [11.25, 7.83, 5.2], "Hf7": [8.63, 0.11, 5.78], "Hf8": [8.34, 3.37, 7.38], "Hf9": [8.2, 1.29, 10.08], "Hf10": [3.01, 11.13, 1.53], "Hf11": [10.87, 5.51, 7.36], "Hf12": [6.69, 7.65, 9.82], "Hf13": [4.72, 1.98, 1.8], "Hf14": [6.96, 2.97, 3.93], "Hf15": [0.87, 2.73, 1.65], "Hf16": [2.46, 3.64, 7.59], "Hf17": [12.36, 8.85, 8.2], "Hf18": [5.81, 8.55, 2.03], "Hf19": [3.46, 4.99, 1.31], "Hf20": [4.3, 4.86, 4.51], "La21": [11.92, 11.23, 11.11], "La22": [5.7, 1.19, 7.35], "La23": [5.98, 11.13, 4.28], "La24": [7.05, 5.65, 1.49], "La25": [11.6, 6.52, 1.8], "La26": [3.09, 8.28, 11.35], "La27": [5.18, 4.05, 9.68], "La28": [0.02, 12.08, 7.2], "La29": [9.1, 9.24, 11.42], "La30": [11.3, 2.83, 9.51], "La31": [7.27, 6.34, 5.54], "La32": [2.79, 1.07, 9.82], "La33": [2.66, 8.25, 4.17], "La34": [1.42, 5.57, 10.1], "La35": [-1.32, 3.19, 4.52], "La36": [8.71, 8.99, 7.62], "La37": [4.11, 7.35, 7.68], "La38": [5.72, 10.82, 10.55], "La39": [2.62, 1.7, 4.64], "La40": [11.44, -0.19, 3.33], "O41": [7.03, 1.4, 5.2], "O42": [1.76, 3.27, 9.64], "O43": [10.84, 7.6, 7.4], "O44": [2.39, 10.52, -0.37], "O45": [8.33, 1.93, 0.34], "O46": [7.36, 10.03, 2.22], "O47": [9.73, 1.57, 2.54], "O48": [10.02, 0.65, 9.77], "O49": [0.94, 5.0, 7.61], "O50": [10.21, 10.87, 1.39], "O51": [0.65, 0.71, 9.46], "O52": [1.02, 7.27, 0.22], "O53": [3.57, 5.73, 11.05], "O54": [6.6, 7.38, 7.77], "O55": [8.24, 3.83, 5.38], "O56": [6.61, 1.35, 2.47], "O57": [8.28, 1.33, 7.6], "O58": [9.63, 7.95, 1.83], "O59": [4.84, 8.41, 9.79], "O60": [9.13, 5.0, 0.32], "O61": [3.68, 9.11, 6.22], "O62": [1.93, 9.9, 2.62], "O63": [4.82, 9.22, 3.61], "O64": [3.64, 5.18, 8.39], "O65": [3.09, 3.83, 5.69], "O66": [1.45, 10.37, 8.0], "O67": [6.83, 5.65, 10.36], "O68": [10.8, 9.4, 4.0], "O69": [7.43, 9.58, 9.54], "O70": [8.7, 3.3, 9.53], "O71": [5.19, 3.88, 1.0], "O72": [4.59, 9.8, 0.91], "O73": [10.36, 1.11, 5.24], "O74": [10.9, 5.29, 9.55], "O75": [10.77, 5.75, 5.37], "O76": [11.31, 2.68, 0.22], "O77": [8.23, 3.85, 2.61], "O78": [10.13, 10.65, 6.89], "O79": [1.21, 0.68, 1.27], "O80": [7.32, 10.61, 6.35], "O81": [3.87, 0.41, 2.86], "O82": [4.89, 2.86, 3.86], "O83": [4.78, 6.4, 5.62], "O84": [0.61, 7.05, 3.71], "O85": [8.97, 8.03, 5.23], "O86": [11.13, 9.45, 9.7], "O87": [3.12, 5.68, 3.22], "O88": [3.99, 2.48, 8.36], "O89": [1.44, 4.62, 0.89], "O90": [6.41, 3.6, 7.66], "O91": [7.94, 11.42, 11.49], "O92": [1.64, 11.42, 5.45], "O93": [8.78, 5.41, 7.77], "O94": [8.81, 7.41, 9.81], "O95": [6.26, 4.95, 3.9], "O96": [1.96, 7.69, 9.03], "O97": [2.93, 2.95, 2.04], "O98": [4.73, 6.87, 1.54], "O99": [4.23, 11.32, 8.5], "O100": [11.12, 4.16, 2.37], "O101": [0.59, 2.06, 3.55], "O102": [10.52, 3.43, 7.15], "O103": [0.98, 8.34, 6.09], "O104": [6.22, 1.19, 9.64], "O105": [4.39, 12.73, 11.95], "O106": [6.98, 8.09, 11.87], "O107": [1.58, 1.91, 6.97], "O108": [7.24, 7.52, 3.21], "O109": [8.74, 11.14, 3.92], "O110": [4.19, 0.26, 5.72]}}, "gap_in_hse06_ev": 5.34, "gap_in_r2scan_ev": 4.25, "levels": [{"charges": "+2/+1", "above_valence_edge_in_hse06_ev": 1.62, "below_conduction_edge_in_hse06_ev": 3.73, "above_valence_edge_in_r2scan_ev": 0.56}, {"charges": "+1/0", "above_valence_edge_in_hse06_ev": 0.8, "below_conduction_edge_in_hse06_ev": 4.54, "above_valence_edge_in_r2scan_ev": 0.17}, {"charges": "+2/0", "above_valence_edge_in_hse06_ev": 1.21, "below_conduction_edge_in_hse06_ev": 4.13, "above_valence_edge_in_r2scan_ev": 0.37}], "vertical_levels": [{"from_charge": "+1", "to_charge": "0", "above_valence_edge_in_hse06_ev": 2.5, "below_conduction_edge_in_hse06_ev": 2.85}], "u_by_charge_in_hse06_ev": {"+1": -0.81}, "states_in_hse06": [{"charge": "+2", "unpaired_electrons": 0, "carriers": "bound", "lowest_of_the_charges_tried_at_fermi_levels": "below 1.21 eV", "correction_included_in_hse06_ev": 0.29, "new_bonds_between_anions": ["O92–O107 at 1.48 Å"], "trapped_pairs": [{"what": "two holes, in a new bond", "mainly_on": [{"atom": "O92", "bonds": "O at 1.48, Hf at 2.19, La at 2.48, La at 2.97 Å"}, {"atom": "O107", "bonds": "O at 1.48, Hf at 2.27, La at 2.49, La at 2.49 Å"}]}], "other_minima": [{"uncorrected_energy_over_this_in_hse06_ev": 0.24, "unpaired_electrons": 0}], "unpaired_electrons_tried_in_either_method": [0], "starts": {"HSE06": 2, "r²SCAN": 18}, "largest_force_ev_per_angstrom": 0.014, "relaxed_positions_of_atoms_that_moved_over_0.15_angstrom": {"Hf5": [3.06, 10.96, 7.06], "Hf16": [2.61, 3.9, 7.66], "La27": [5.32, 4.02, 9.69], "La28": [-0.39, 11.95, 7.53], "La32": [2.78, 1.21, 9.99], "La39": [2.74, 1.72, 4.46], "La40": [11.26, -0.21, 3.39], "O42": [1.72, 3.34, 9.5], "O61": [3.58, 9.26, 6.29], "O62": [1.88, 10.17, 2.85], "O64": [3.8, 5.23, 8.34], "O79": [1.41, 0.82, 1.0], "O92": [1.56, 11.72, 5.65], "O99": [4.2, 11.4, 8.65], "O107": [1.57, 1.03, 6.55]}}, {"charge": "+1", "unpaired_electrons": 1, "carriers": "bound", "correction_included_in_hse06_ev": 0.07, "atoms_with_most_spin": [{"atom": "O68", "spin": 0.55, "bonds": "Hf at 2.08, Hf at 2.20, La at 2.54 Å"}, {"atom": "O84", "spin": 0.43, "bonds": "Hf at 2.03, La at 2.32, La at 2.52 Å"}], "other_minima": [{"uncorrected_energy_over_this_in_hse06_ev": 0.11, "unpaired_electrons": 1}], "unpaired_electrons_tried_in_either_method": [1], "starts": {"HSE06": 6, "r²SCAN": 10}, "largest_force_ev_per_angstrom": 0.036, "relaxed_positions_of_atoms_that_moved_over_0.15_angstrom": {"La33": [2.6, 8.43, 4.19], "O68": [10.92, 9.28, 3.9], "O84": [0.43, 7.28, 3.59], "O109": [8.95, 11.06, 3.9]}}, {"charge": "0", "unpaired_electrons": 0, "lowest_of_the_charges_tried_at_fermi_levels": "above 1.21 eV", "unpaired_electrons_tried_in_either_method": [0], "starts": {"HSE06": 2, "r²SCAN": 4}, "largest_force_ev_per_angstrom": 0.019}]}